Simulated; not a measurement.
{"material": "amorphous Si₀.₆Al₀.₄O₀.₇₂N₀.₇₂ on GaAs", "family": "amorphous insulators on silicon, germanium and other cubic channels", "design": {"channel": "GaAs", "host": "Si", "guest": "Al", "share": 0.4, "nitrogen": 0.5}, "what": "one cell of amorphous Si₀.₆Al₀.₄O₀.₇₂N₀.₇₂", "formula": "Al20N36O36Si30", "method": "Quenched from the melt with the learned potential PET-MAD, which also gave the vibrations, and relaxed with its cell in r²SCAN (our DFT code). The gap with vibrations is from one snapshot, so its difference from the gap at rest is noisy. A gap is at Γ. It passes over one filled level for every 20 anions, and up to as many empty ones that are spread over fewer than ten atoms. The optical permittivity is from r²SCAN in VASP.", "check_against_measurements": {"summary": "This method failed its check, against internal photoemission from one group on 12 channels and photoemission from seven groups on silicon. Between channels, a change in the insulator's conduction edge over the channel's valence edge was 0.68 eV off (root mean square), where 0.5 was allowed and predicting no change gives 0.70. A change of insulator was 0.69 eV off for electrons, against 0.64, and 0.87 for holes, against 0.92. Without silica, both were about twice as far off as predicting no change. Against internal photoemission, the conduction edges of insulators other than silica lay 0.5 eV too low on silicon, on average, and 0.5 eV too high on germanium. Barriers for holes were 0.7 eV too high on average, and Al₂O₃'s and HfO₂'s on silicon 0.9 to 2.3 eV too high. Nine of the alloy channels weren't compared, SiGe among them. The channel's gap, which the barrier for electrons subtracts, is unchecked, as are the density, the permittivity and the bonds.", "properties": {}}, "caveats": ["By our own rule, a cell is partly crystallised if its cations' strongest Bragg peak is over half a perfect crystal's. Glassy ones have 0.15 to 0.4 of it, and some lie between.", "The hybrid's gaps of these glasses can miss those of real films by about 2 eV either way. Silica's is 9.9 eV against a measured 8.9 (Afanas'ev and Stesmans, 2000)."], "quench_ps": 13.8, "partly_crystallised": false, "density_g_cm3": 2.598, "optical_permittivity_zz": 2.999, "gap_ev": {"r2scan": 3.872, "hse06": 4.801, "dielectric_dependent_pbe0": 6.303, "dielectric_dependent_pbe0_with_vibrations": 6.181}, "cations": {"Al": {"anions_around": 4.05, "median_bond_angstrom": 1.854}, "Si": {"anions_around": 4.0, "median_bond_angstrom": 1.693}}, "largest_force_left_ev_angstrom": 0.03, "structure_from_learned_potential": {"lattice_angstrom": [[11.654, 0.0, 0.0], [0.0, 11.654, 0.0], [0.0, 0.0, 11.654]], "sites_fractional": [["N", 0.1695, 0.862, 0.2305], ["Si", 0.1494, 0.1702, 0.6019], ["O", 0.8496, 0.1594, 0.6962], ["Si", 0.9572, 0.2355, 0.6471], ["Si", 0.0192, 0.0267, 0.0363], ["Si", 0.4312, 0.0757, 0.208], ["Al", 0.8593, 0.8592, 0.9584], ["N", 0.4642, 0.6402, 0.7317], ["N", 0.6198, 0.8232, 0.6573], ["O", 0.668, 0.6637, 0.4755], ["Si", 0.3631, 0.5014, 0.001], ["Si", 0.3744, 0.6112, 0.622], ["Si", 0.4307, 0.9845, 0.4571], ["Si", 0.7203, 0.7802, 0.7533], ["O", 0.6903, 0.0589, 0.3162], ["O", 0.6137, 0.3728, 0.0963], ["Al", 0.3996, 0.9185, 0.9176], ["O", 0.1736, 0.4428, 0.7532], ["Al", 0.1429, 0.8844, 0.9271], ["O", 0.817, 0.8054, 0.5009], ["O", 0.1201, 0.4493, 0.5356], ["Al", 0.5483, 0.4289, 0.2273], ["Al", 0.0808, 0.0052, 0.7383], ["Si", 0.9161, 0.5805, 0.3253], ["Al", 0.9159, 0.92, 0.5214], ["Si", 0.0935, 0.7807, 0.3346], ["Al", 0.3007, 0.736, 0.4662], ["Si", 0.1842, 0.0078, 0.2293], ["O", 0.1823, 0.0561, 0.3614], ["N", 0.6129, 0.7517, 0.8563], ["O", 0.0286, 0.1921, 0.5295], ["N", 0.9999, 0.5281, 0.0456], ["Al", 0.5553, 0.1212, 0.8274], ["O", 0.3737, 0.7457, 0.1849], ["N", 0.0559, 0.326, 0.9174], ["N", 0.5471, 0.907, 0.4348], ["N", 0.9204, 0.3009, 0.1092], ["Al", 0.6992, 0.2, 0.3533], ["O", 0.087, 0.0687, 0.1515], ["N", 0.0533, 0.8814, 0.4428], ["N", 0.8151, 0.442, 0.967], ["N", 0.9615, 0.4369, 0.3316], ["Si", 0.1736, 0.965, 0.4693], ["Si", 0.1205, 0.5948, 0.0063], ["Si", 0.7948, 0.6705, 0.539], ["Si", 0.4939, 0.5629, 0.8496], ["N", 0.4111, 0.4382, 0.8761], ["Si", 0.622, 0.0105, 0.0502], ["O", 0.6207, 0.5184, 0.8715], ["N", 0.8073, 0.8886, 0.8095], ["N", 0.6853, 0.2483, 0.5059], ["O", 0.5788, 0.4693, 0.5033], ["O", 0.5364, 0.9803, 0.1691], ["O", 0.4178, 0.0756, 0.5637], ["Si", 0.125, 0.201, 0.8721], ["N", 0.2566, 0.2645, 0.6002], ["Si", 0.9179, 0.3299, 0.2506], ["Al", 0.1591, 0.7147, 0.7516], ["Si", 0.577, 0.335, 0.465], ["O", 0.4279, 0.6243, 0.9678], ["N", 0.5582, 0.5787, 0.292], ["N", 0.4054, 0.8785, 0.767], ["N", 0.2789, 0.8669, 0.0035], ["O", 0.6075, 0.6753, 0.1062], ["O", 0.4237, 0.0719, 0.3445], ["Al", 0.8521, 0.5774, 0.0484], ["O", 0.8913, 0.0784, 0.0574], ["O", 0.3382, 0.4775, 0.6173], ["N", 0.074, 0.1841, 0.7313], ["N", 0.8872, 0.5818, 0.4722], ["N", 0.5883, 0.3174, 0.3208], ["O", 0.7014, 0.8114, 0.2712], ["Si", 0.5513, 0.5909, 0.4421], ["N", 0.4281, 0.6493, 0.4907], ["N", 0.0037, 0.8861, 0.0045], ["N", 0.1541, 0.8686, 0.7708], ["Si", 0.1852, 0.3939, 0.8841], ["Al", 0.716, 0.145, 0.6064], ["O", 0.4558, 0.2918, 0.5156], ["N", 0.773, 0.001, 0.5651], ["Al", 0.9738, 0.4484, 0.5026], ["O", 0.8126, 0.7148, 0.9958], ["O", 0.7945, 0.6777, 0.6812], ["N", 0.8371, 0.2153, 0.2781], ["N", 0.5516, 0.2593, 0.9235], ["Si", 0.5142, 0.7832, 0.7479], ["Al", 0.6234, 0.932, 0.301], ["Al", 0.2841, 0.8816, 0.6658], ["O", 0.4209, 0.4894, 0.1325], ["Si", 0.8286, 0.1791, 0.1323], ["Al", 0.669, 0.8828, 0.5264], ["Al", 0.6831, 0.6709, 0.2437], ["Al", 0.6675, 0.4025, 0.947], ["N", 0.6879, 0.145, 0.0807], ["N", 0.5218, 0.0155, 0.9451], ["N", 0.4487, 0.2069, 0.7412], ["Si", 0.5746, 0.238, 0.0668], ["Al", 0.4699, 0.6379, 0.1643], ["O", 0.4653, 0.1943, 0.1424], ["N", 0.2208, 0.4886, 0.9895], ["Si", 0.4116, 0.2921, 0.8536], ["N", 0.0979, 0.0629, 0.913], ["N", 0.2632, 0.2663, 0.8843], ["O", 0.1892, 0.6936, 0.3823], ["O", 0.8134, 0.5893, 0.2178], ["N", 0.2584, 0.7071, 0.6313], ["Al", 0.6649, 0.7572, 0.9977], ["Si", 0.2551, 0.7916, 0.128], ["O", 0.7133, 0.9034, 0.0358], ["O", 0.9194, 0.3629, 0.6167], ["O", 0.9534, 0.9681, 0.6671], ["Si", 0.9511, 0.3937, 0.998], ["O", 0.9896, 0.6959, 0.2912], ["O", 0.1746, 0.6806, 0.0992], ["Si", 0.2181, 0.4091, 0.622], ["Si", 0.8136, 0.0013, 0.7116], ["Si", 0.3965, 0.2083, 0.6055], ["O", 0.1129, 0.6611, 0.8807], ["O", 0.6724, 0.0798, 0.7419], ["O", 0.3047, 0.0426, 0.1659], ["N", 0.308, 0.8951, 0.4843], ["N", 0.1784, 0.0278, 0.6034]]}, "structure_after_r2scan": {"lattice_angstrom": [[11.635, 0.016, 0.063], [0.016, 11.751, -0.148], [0.063, -0.148, 11.513]], "sites_fractional": [["N", 0.1725, 0.8634, 0.2353], ["Si", 0.1463, 0.1697, 0.6031], ["O", 0.848, 0.1682, 0.6944], ["Si", 0.9555, 0.2412, 0.6425], ["Si", 0.0258, 0.0259, 0.0286], ["Si", 0.4306, 0.076, 0.209], ["Al", 0.8575, 0.8645, 0.9597], ["N", 0.4601, 0.6378, 0.7341], ["N", 0.6178, 0.8187, 0.657], ["O", 0.6756, 0.6585, 0.4643], ["Si", 0.3631, 0.4992, 0.0036], ["Si", 0.3748, 0.6072, 0.6196], ["Si", 0.4298, 0.9816, 0.4582], ["Si", 0.7175, 0.7801, 0.7549], ["O", 0.6885, 0.0602, 0.3133], ["O", 0.6154, 0.3729, 0.096], ["Al", 0.3946, 0.9188, 0.9194], ["O", 0.1763, 0.4516, 0.7507], ["Al", 0.139, 0.8362, 0.9294], ["O", 0.8177, 0.805, 0.5037], ["O", 0.1219, 0.4471, 0.5311], ["Al", 0.5489, 0.4274, 0.229], ["Al", 0.0819, 0.0003, 0.7495], ["Si", 0.9202, 0.582, 0.3232], ["Al", 0.9158, 0.9201, 0.5262], ["Si", 0.0959, 0.7805, 0.3367], ["Al", 0.3038, 0.7335, 0.4646], ["Si", 0.1836, 0.0079, 0.2312], ["O", 0.1808, 0.0551, 0.3668], ["N", 0.6098, 0.7514, 0.8592], ["O", 0.0281, 0.1889, 0.5252], ["N", 0.9976, 0.5339, 0.0479], ["Al", 0.5518, 0.1212, 0.8276], ["O", 0.3784, 0.7448, 0.189], ["N", 0.0556, 0.3371, 0.917], ["N", 0.548, 0.906, 0.4347], ["N", 0.9164, 0.3023, 0.1026], ["Al", 0.7019, 0.1997, 0.3522], ["O", 0.088, 0.065, 0.1501], ["N", 0.0537, 0.8798, 0.4483], ["N", 0.8139, 0.4496, 0.9664], ["N", 0.9627, 0.438, 0.3262], ["Si", 0.1732, 0.9643, 0.4741], ["Si", 0.1212, 0.5957, 0.016], ["Si", 0.7975, 0.6711, 0.5381], ["Si", 0.4938, 0.5611, 0.8499], ["N", 0.4101, 0.4384, 0.8747], ["Si", 0.6197, 0.0124, 0.0479], ["O", 0.6201, 0.5146, 0.8663], ["N", 0.8031, 0.8896, 0.8096], ["N", 0.6858, 0.2478, 0.5074], ["O", 0.5797, 0.4699, 0.5066], ["O", 0.5352, 0.9803, 0.1678], ["O", 0.4167, 0.0748, 0.5644], ["Si", 0.1186, 0.2104, 0.8689], ["N", 0.256, 0.2625, 0.5965], ["Si", 0.9157, 0.3301, 0.2464], ["Al", 0.1579, 0.7064, 0.7454], ["Si", 0.5792, 0.3349, 0.4667], ["O", 0.4311, 0.6208, 0.9759], ["N", 0.5579, 0.5762, 0.2906], ["N", 0.4023, 0.8749, 0.7673], ["N", 0.2774, 0.8585, 0.0045], ["O", 0.6128, 0.6717, 0.1077], ["O", 0.4217, 0.068, 0.3464], ["Al", 0.8497, 0.5845, 0.0491], ["O", 0.8944, 0.0757, 0.0523], ["O", 0.34, 0.4746, 0.6094], ["N", 0.0705, 0.2025, 0.7281], ["N", 0.8951, 0.5853, 0.4724], ["N", 0.5928, 0.3178, 0.3206], ["O", 0.7023, 0.8128, 0.2687], ["Si", 0.5543, 0.5879, 0.4416], ["N", 0.4325, 0.6497, 0.4911], ["N", 0.0054, 0.8862, 0.9985], ["N", 0.1497, 0.8593, 0.7696], ["Si", 0.1855, 0.3995, 0.8809], ["Al", 0.7189, 0.1466, 0.6073], ["O", 0.4572, 0.2903, 0.5148], ["N", 0.773, 0.0002, 0.5671], ["Al", 0.9757, 0.4494, 0.4981], ["O", 0.8138, 0.7196, 0.9944], ["O", 0.7918, 0.6761, 0.6818], ["N", 0.8404, 0.2136, 0.275], ["N", 0.5465, 0.2592, 0.9249], ["Si", 0.5116, 0.7798, 0.7493], ["Al", 0.6243, 0.9332, 0.2994], ["Al", 0.2813, 0.8756, 0.6669], ["O", 0.4195, 0.4849, 0.1349], ["Si", 0.8301, 0.1779, 0.1262], ["Al", 0.6684, 0.8833, 0.5283], ["Al", 0.6833, 0.6712, 0.2513], ["Al", 0.6682, 0.405, 0.9466], ["N", 0.6879, 0.1454, 0.0763], ["N", 0.5176, 0.0168, 0.9445], ["N", 0.4492, 0.2071, 0.7396], ["Si", 0.5742, 0.2384, 0.0675], ["Al", 0.4728, 0.635, 0.1598], ["O", 0.4662, 0.194, 0.1466], ["N", 0.2208, 0.4931, 0.9901], ["Si", 0.4096, 0.2928, 0.8533], ["N", 0.091, 0.0749, 0.9046], ["N", 0.2602, 0.2715, 0.8813], ["O", 0.1918, 0.6928, 0.3795], ["O", 0.8147, 0.5919, 0.2195], ["N", 0.2583, 0.7012, 0.6269], ["Al", 0.665, 0.7586, 0.0016], ["Si", 0.26, 0.7914, 0.1335], ["O", 0.7114, 0.9058, 0.0367], ["O", 0.9168, 0.3662, 0.609], ["O", 0.9521, 0.9746, 0.6742], ["Si", 0.9478, 0.4002, 0.9973], ["O", 0.9925, 0.6964, 0.2896], ["O", 0.1752, 0.6819, 0.1093], ["Si", 0.2197, 0.4071, 0.6169], ["Si", 0.8099, 0.0025, 0.7154], ["Si", 0.3959, 0.2078, 0.6033], ["O", 0.1208, 0.6753, 0.8922], ["O", 0.6755, 0.0813, 0.7465], ["O", 0.3044, 0.0428, 0.1659], ["N", 0.3073, 0.8926, 0.4875], ["N", 0.1764, 0.0282, 0.6114]]}, "run_times": ["r²SCAN and HSE06 on the channel's crystal in our DFT code (8 atoms): 46 s on 16 vCPUs (Intel Xeon).", "melt, quench and vibrations of the glass with PET-MAD, 6 runs (122 atoms): 2,355 to 3,455 s each on 4 vCPUs (AMD EPYC).", "r²SCAN relaxation of the glass in our DFT code, 6 runs (122 atoms): 114 to 512 s each on 16 vCPUs (AMD EPYC, Intel Xeon).", "levels of the glass in our DFT code, once with HSE06 and twice with dielectric-dependent PBE0, 6 runs (122 atoms): 150 to 488 s each on 16 vCPUs (AMD EPYC, Intel Xeon).", "melt and quench of the insulator on the channel with PET-MAD, 10 runs (261 atoms): 711 to 1,678 s each on 16 vCPUs (AMD EPYC, Intel Xeon).", "r²SCAN relaxation of the stack in our DFT code, 10 runs (261 atoms): 189 to 531 s each on 16 vCPUs (AMD EPYC, Intel Xeon)."]}